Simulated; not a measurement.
{"formula": "SrCa2Au2", "space_group": "Cmc2_1", "property": "optical response and colour of a metal", "method": {"name": "r²SCAN", "program": "dft", "known_error": "In our tests on 21 metals, its reflectance near 633 nm missed the measured one by 4 percentage points in the median, but by 19 to 28 in copper, TiN and AuAl₂, and in an earlier test by 38 in VN."}, "notes": ["The spectrum is that of independent particles, without local fields or spin–orbit coupling. The free electrons' damping isn't calculated, but taken as 0.1 eV. The transitions between bands are smeared by 0.1 eV, and their lifetimes, which would smooth peaks and dips, are left out.", "A reflectance is a flat surface's at normal incidence, and the colour is that of its mirror reflection in daylight. They and ε are means over polarisations. The film is free-standing and has that mean ε, and the sunlight is AM1.5G. The sphere is far smaller than the wavelength, and a value for a range is a mean over photon energy.", "r²SCAN puts the filled d bands of Au too high, so any transitions from them begin too low, in a true metal by some tenths of an eV.", "The lowest plasmon is taken as the first energy at which ε₁ rises through zero with an ε₂ under 2, or under 5 if that zero is sharp. The strongest peak of energy loss can lie far higher."], "values": {"unscreened_plasma_energy_of_free_electrons_eV": 2.85, "least_unscreened_plasma_energy_over_polarisations_eV": 2.74, "polarisation_of_plasmon_and_onset": "along b", "lowest_plasmon_eV": 3.29, "interband_onset_eV": null, "width_of_clear_window_above_plasmon_eV": 0.0, "reflectance_percent": {"450 nm": 58, "550 nm": 71, "633 nm": 70, "650 nm": 70}, "permittivity_at_633_nm": {"ε1": -11, "ε2": 9.7}, "interband_ε2": {"0.5 eV": 61, "0.75 eV": 42, "1 eV": 39, "1.25 eV": 26, "1.5 eV": 18, "2 eV": 9.0, "3 eV": 2.4, "5 eV": 4.1}, "plasmonic_quality_−ε1/ε2_at_633_nm": 1.1, "colour_CIELAB": {"L*": 87, "a*": -4, "b*": 10, "C*": 11}, "sunlight_absorbed_by_an_opaque_piece_percent": 34, "daylight_through_a_10_nm_film_percent": 49, "width_of_hyperbolic_range_eV": 0.0, "absorption_of_a_small_sphere_in_water_um2_per_um3": {"400 to 700 nm": 56, "700 to 1350 nm": 5.6}, "mean_interband_ε2_from_800_to_2500_nm": 36}, "structure": {"cell": {"a": 4.251, "b": 14.524, "c": 9.858}, "sites": [["Sr", "4a", 0, 0.1053, 0], ["Ca", "4a", 0, 0.1768, 0.3673], ["Ca", "4a", 0, 0.3922, 0.1534], ["Au", "4a", 0, 0.2548, 0.6639], ["Au", "4a", 0, 0.4653, 0.8666]], "relaxed_in": "r²SCAN", "starting_structure": "a calculated one from the Alexandria database"}, "ground_state": {"method": "r²SCAN", "program": "dft", "energy_above_hull_meV_per_atom": 58, "magnetic_order": "none"}, "notes_on_the_results": {"notes": ["The free electrons' plasma energy is 2.85 eV (2.8 along a, 2.7 along b and 3.0 along c). The plasmon is given for light polarised along b, since no other principal axis has a lower one. That polarisation's ε₁ first rises through zero at 0.42 eV, but with an ε₂ of 60 that is too damped to count as a plasmon. The lowest zero that is sharp, or has little loss, is the plasmon at 3.29 eV. By axis, the lowest plasmons are: 3.37 eV (a zero at 0.42 eV is too damped) along a, 3.29 eV (a zero at 0.42 eV is too damped) along b and none under 8 eV (a zero at 3.47 eV is too damped) along c.", "Up to 8 eV, the mean ε₂ of the transitions between bands has local peaks of 4.1 at 3.8 eV and 4.6 at 5.2 eV. For light polarised along b, the ε₂ of the transitions between bands is already over 1 at 0.3 eV, the lowest energy that is looked at, so no onset is given. It is over 1 at the plasmon, so no clear window, in which it would stay under 1, opens there.", "At 633 nm, depending on the polarisation, it reflects 71% along a, 72% along b and 68% along c, a contrast of 4 points.", "Between 0.5 and 5 eV, a small sphere of it in water absorbs with its most prominent peak at 2.81 eV, where its cross-section for each volume is 109 μm² per μm³ and ε is −3.4 + 2.4i for the polarisation that absorbs most. The sphere's plasmon needs ε₁ near −3.5 and a small ε₂.", "From 5.45 eV to 6.82 eV, ε₁ is negative for one polarisation and positive for another, and that is the widest of several such stretches. But to count as hyperbolic it has to be larger in size than ε₂ in both, and no such range is 0.05 eV wide. Within that stretch it comes nearest at 6.00 eV, where ε is −0.39 + 3.2i along a, 0.26 + 3.7i along b and 0.43 + 3.0i along c."]}, "run_times": {"this_property": ["r²SCAN single point with independent-particle optics (10 atoms, 240 k-points, 120-point k-mesh for the optics, 182 bands, k·p interpolation between the k-points): 3.9 min on 4 vCPUs (Intel Xeon)."]}}